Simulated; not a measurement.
{"property": "formation energy and charge levels of a defect in a 2D semiconductor or insulator", "host": "monolayer WSSe (Janus 2H)", "formula": "WSSe", "defect": "B on a site of Se", "symbol": "B_Se", "series": ["Atoms on a site of Se, in monolayer WSSe, with what is put in changing", "Monolayers with B on the site of an anion, with the host changing"], "method": "Plane-wave PAW DFT in our DFT code, on a free-standing monolayer that repeats only in its plane, with no symmetry and no vibrations. r²SCAN+rVV10 made 64 rough relaxations in a cell of 48 sites at one k-point, from different sites, remade bonds, random moves and net spins, and from the lowest neutral shapes among 120 relaxations in a learned potential. The search had no starts from the learned potential PET-MAD. In 3,051 other cases its starts gave a neutral form over 0.1 eV (4% of a typical gap) below the other first starts' in 1.0%, and such a form of another defect in 2.4%. That test covered only neutral states. r²SCAN+rVV10 relaxed the lowest few at each charge in the main cell of 108 sites at Γ, and HSE06, which has no dispersion here, relaxed the lowest few of those, and each charge's shape at the next. r²SCAN+rVV10 also tried HSE06's lowest. rev-vdW-DF2 relaxed only r²SCAN+rVV10's lowest, or failing that HSE06's. Each of these three functionals has its own lattice, which is held. Forces were brought under 0.025 eV/Å. The charges from −2 to +2 were tried. The screened hybrid is a single point on HSE06's structure. It is r²SCAN with a share of exact exchange that follows the sheet's calculated screening, from 7% at short range to 100% at long range. Spin–orbit coupling is only in the values that name it, which are single points with any moment along the normal. Each listed charge's lowest state in the main cell was tested by our DFT code's search for lower electronic states. A charged cell is corrected to a lone defect by our own form of the dielectric-slab correction (after Komsa and others, Phys. Rev. X 4, 031044), with r²SCAN+rVV10's static polarisabilities and the far atoms' potentials.", "lab_check_and_known_error": "This kind missed its lab check for levels, sites and ionisation energies, and passed it for the type of doping. The levels were measured by tunnelling in Mo and W dichalcogenides on substrates, while these sheets are free, and are themselves uncertain by 0.1 to 0.35 eV. With spin–orbit shifts added, HSE06's one-electron levels missed 21 measured depths by 0.30 eV on average (14% of the gap, against a mark of 10%), mostly by being shallower, and ordered 87% of clearly different pairs rightly. Its charge transition levels missed 12 by 0.29 eV (15%), the screened hybrid's by 0.27 (14%), and both ordered only 55% rightly. HSE06 had the measured type of doping in 24 of 26 cases, and the site, shape or spin in 10 of 14, some of them measured on thicker crystals, and two hosts' ionisation energies missed by 3% on average. Before doubtful measurements were set aside those were 25 of 29, 10 of 15 and, for three hosts, 6%. No formation energy was checked against a measurement. In r²SCAN+rVV10, and mostly in Mo and W dichalcogenides, a cell about twice as large moved formation energies and levels by 0.02 eV on average (under 1% of the mean energy or gap), though a shallow carrier's can move by 0.2. In that functional VASP repeated 49 formation energies to 0.02 eV on average (0.7% of their mean size), and 99 levels to under 0.01 eV (0.3% of the gap). In 59 cases from across this kind, a search with three times the starts found an HSE06 state that was over 0.1 eV lower (4% of a typical gap) at 10 of 195 charges, by up to 0.85 eV, though at none in a Mo or W dichalcogenide.", "definitions": "A defect counts as named while its guests stay near their sites and no other atom leaves its own by most of a bond. Other defects of the same atoms, such as swaps, weren't searched in full. Charge transition levels are thermodynamic, between the lowest shapes and spins found at each charge, and include the weakly screened energy of charging a sheet in vacuum. Of the band gaps, only the screened hybrid's and G₀W₀'s have that energy too, so a level just beyond another method's edge (a negative depth) can be inside a free sheet's gap. The screened hybrid's depths can be a few tenths of an eV too large, as its gap is mostly wider than G₀W₀'s and lacks spin–orbit coupling. A substrate or a dielectric would narrow the gap, and make donors and acceptors shallower. A carrier spreads over the cell if its mean weight on the outer half of the atoms is over 60% of that on all. A charge that is only such a carrier isn't counted, and a method that doesn't hold a charge has no value for its levels. A defect that is positive at mid-gap acts as a donor, and one that is negative as an acceptor, while a neutral one may still be a deep trap. There two charges are given where a level lies within 0.1 eV, and a neutral defect's spread carrier counts as given up. The screening length is 2π times the in-plane polarisability. One-electron levels are Kohn–Sham eigenvalues above that method's valence band, aligned by the far atoms with no charge correction. They're among the ten bands on either side of the last filled one, less those that spread over the cell. Without spin or spin–orbit coupling each holds two electrons. HSE06's solid reservoirs have r²SCAN+rVV10's cells, which are scaled to its own minimum unless they hold layers, chains or molecules. In a limit that is rich in one of the host's elements, the monolayer sets the other's, and no further compound is considered. A method in which the monolayer is unstable against its elements has no such limits. Heights count from the bent sheet, and nearest atoms are in Å from the defect's middle, with z along the normal. Moments are Hirshfeld's. A small v is a vacancy.", "notes": ["At the charge +2, r²SCAN+rVV10 didn't hold a further hole at the defect.", "In r²SCAN+rVV10 the level to the charge -2 lies well inside the conduction band, and isn't listed."], "host_values": {"vacuum": "Energies count from the mean of the two faces' vacuum levels. In HSE06 that of the S face, at positive z, lies 0.74 eV above the Se face's.", "lattice_constants_Å": {"HSE06": [3.222], "r²SCAN+rVV10": [3.234], "rev-vdW-DF2": [3.238]}, "bonds_in_HSE06_Å": {"W–S": [2.41], "W–Se": [2.52]}, "band_gap_eV": {"HSE06": 2.24, "screened hybrid": 2.76, "r²SCAN+rVV10": 1.85, "rev-vdW-DF2": 1.74, "r²SCAN+rVV10 with spin–orbit coupling": 1.58, "G₀W₀ from r²SCAN, on HSE06's structure": 2.54}, "valence_band_from_the_vacuum_eV": {"HSE06": -5.82, "screened hybrid": -6.12, "r²SCAN+rVV10": -5.67, "rev-vdW-DF2": -5.64, "r²SCAN+rVV10 with spin–orbit coupling": -5.43}, "static_screening_length_in_r²SCAN+rVV10_Å": 41.2, "formation_energy_eV_per_formula_unit": {"HSE06": -2.31, "r²SCAN+rVV10": -2.05, "rev-vdW-DF2": -1.95}}, "formation_energy_when_neutral_eV": {"from α-B and solid Se (P3_121)": {"HSE06": 3.55, "r²SCAN+rVV10": 3.43, "rev-vdW-DF2": 3.28}}, "charge_with_the_Fermi_level_at_mid_gap": {"HSE06": "-1", "screened hybrid": "-1", "r²SCAN+rVV10": "-1", "rev-vdW-DF2": "-1"}, "charges_stable_within_the_gap": {"HSE06": [0, -1], "screened hybrid": [1, 0, -1]}, "charge_transition_levels": [{"transition": "(+1/0)", "from_the_vacuum_eV": {"HSE06": -5.95, "screened hybrid": -5.94, "r²SCAN+rVV10": -5.88, "rev-vdW-DF2": -5.85, "r²SCAN+rVV10 with spin–orbit coupling": -5.76}, "above_the_valence_band_eV": {"HSE06": -0.13, "screened hybrid": 0.17, "r²SCAN+rVV10": -0.21, "rev-vdW-DF2": -0.21, "r²SCAN+rVV10 with spin–orbit coupling": -0.33}, "below_the_conduction_band_eV": {"HSE06": 2.37, "screened hybrid": 2.59, "r²SCAN+rVV10": 2.06, "rev-vdW-DF2": 1.96, "r²SCAN+rVV10 with spin–orbit coupling": 1.91}}, {"transition": "(0/-1)", "from_the_vacuum_eV": {"HSE06": -5.06, "screened hybrid": -5.05, "r²SCAN+rVV10": -5.02, "rev-vdW-DF2": -5.04, "r²SCAN+rVV10 with spin–orbit coupling": -4.94}, "above_the_valence_band_eV": {"HSE06": 0.76, "screened hybrid": 1.07, "r²SCAN+rVV10": 0.65, "rev-vdW-DF2": 0.6, "r²SCAN+rVV10 with spin–orbit coupling": 0.49}, "below_the_conduction_band_eV": {"HSE06": 1.48, "screened hybrid": 1.7, "r²SCAN+rVV10": 1.2, "rev-vdW-DF2": 1.15, "r²SCAN+rVV10 with spin–orbit coupling": 1.09}}], "agreement_of_the_methods": "HSE06, r²SCAN+rVV10 and rev-vdW-DF2 agree on the sign of the formation energy from the elements, and span 0.27 eV, or 8% of the largest. HSE06, screened hybrid, r²SCAN+rVV10 and rev-vdW-DF2 agree on its charge at mid-gap. From the vacuum, the 4 functionals' (+1/0) levels span 0.10 eV, or 4% of HSE06's gap. From the vacuum, the 4 functionals' (0/-1) levels span 0.04 eV, or 2% of HSE06's gap.", "states": [{"charge": 1, "method": "HSE06", "net_spin_μB": 0, "structure": "One B lies 0.93 Å inwards and 0.12 Å sideways from a site of Se, with 3 W at 2.04 and 2.16 (×2) Å.", "Bader_charges_e": ["B -0.43"], "one_electron_levels_in_the_gap_eV": {"HSE06": ["0.47: empty, 62% on W, 16% on S, 13% on Se, 8% on B"], "r²SCAN+rVV10 with spin–orbit coupling": ["0.13 (×2): empty"]}, "charge_correction_eV": 0.75, "nearest_atoms": ["B 0.00 0.00 -0.61", "W 1.61 0.92 0.24", "W -1.82 0.80 0.21", "W -0.21 -1.98 0.21", "S -0.11 -0.06 1.70", "Se -1.68 2.65 -1.52", "Se 1.46 -2.78 -1.52", "Se 1.50 2.69 -1.54", "Se 3.08 -0.05 -1.54", "Se -1.73 -2.81 -1.57", "Se -3.30 -0.09 -1.57", "W -0.08 3.67 0.14", "W 3.14 -1.91 0.14"], "next_states_found": [{"higher_by_eV": {"HSE06": 0.1}, "net_spin_μB": 2, "structure": "One B lies 0.93 Å inwards from a site of Se, with 3 W at 2.11 Å."}]}, {"charge": 0, "method": "HSE06", "net_spin_μB": 1, "structure": "One B lies 0.86 Å inwards and 0.07 Å sideways from a site of Se, with 3 W at 2.07, 2.11 and 2.16 Å.", "largest_moments_μB": ["W 0.29", "W 0.16", "W 0.15", "B 0.06"], "Bader_charges_e": ["B -0.42"], "one_electron_levels_in_the_gap_eV": {"HSE06": ["0.66: down, empty, 63% on W, 16% on S, 12% on Se, 10% on B"], "r²SCAN+rVV10 with spin–orbit coupling": ["0.21: empty"]}, "nearest_atoms": ["B 0.00 0.00 -0.68", "W 1.65 0.87 0.22", "W -1.72 0.84 0.22", "W -0.06 -1.97 0.22", "S -0.03 -0.07 1.72", "Se 1.55 -2.79 -1.53", "Se -1.61 2.66 -1.53", "Se -1.63 -2.80 -1.54", "Se 1.56 2.67 -1.53", "Se 3.15 -0.07 -1.55", "Se -3.21 -0.08 -1.55", "W -0.02 3.67 0.14", "W 3.21 -1.91 0.15", "W -3.26 -1.92 0.15"]}, {"charge": -1, "method": "HSE06", "net_spin_μB": 0, "structure": "One B lies 0.81 Å inwards from a site of Se, with 3 W at 2.11 Å.", "Bader_charges_e": ["B -0.40"], "one_electron_levels_in_the_gap_eV": {"HSE06": ["0.20 (×2): filled, 67% on W, 15% on S, 13% on Se, 5% on B"], "r²SCAN+rVV10 with spin–orbit coupling": ["0.18 (×2): filled"]}, "charge_correction_eV": 0.76, "nearest_atoms": ["B 0.00 0.00 -0.73", "W 0.00 -1.89 0.22", "W -1.64 0.95 0.22", "W 1.64 0.95 0.22", "S 0.00 0.00 1.74", "Se -1.57 2.73 -1.54", "Se 1.58 -2.73 -1.53", "Se 3.15 0.00 -1.53", "Se 1.57 2.73 -1.53", "Se -3.15 0.00 -1.53", "Se -1.58 -2.73 -1.53", "W 3.23 -1.87 0.15", "W 0.00 3.73 0.15", "W -3.23 -1.87 0.15"]}], "run_times": ["r²SCAN+rVV10 single point in our DFT code (48 atoms): 16 s on 4 vCPUs (AMD EPYC).", "r²SCAN+rVV10 rough relaxations of the search, up to eight in turn, in our DFT code, 15 runs (48 atoms): 80 to 2,188 s each on 4 vCPUs (AMD EPYC 9755).", "relaxations with a learned potential, and not DFT (48 atoms): 5 s on one shared H100.", "r²SCAN+rVV10 single point in our DFT code, 5 runs (108 atoms): 33 to 173 s each on 16 vCPUs (AMD EPYC, AMD EPYC 9755).", "r²SCAN+rVV10 relaxation in our DFT code, 7 runs (108 atoms): 100 to 266 s each on 16 vCPUs (AMD EPYC 9755, Intel Xeon 6975P-C).", "HSE06 single point in our DFT code (108 atoms): 14 s on one H200.", "HSE06 relaxation in our DFT code, 4 runs (108 atoms): 13 to 20 s each on one H100.", "HSE06 search for a lower electronic state in our DFT code, 3 runs (108 atoms): 36 to 48 s each on one H100.", "r²SCAN+rVV10 search for a lower electronic state in our DFT code, 3 runs (108 atoms): 442 to 647 s each on 16 vCPUs (AMD EPYC 9755).", "screened hybrid single point in our DFT code (108 atoms): 34 s on one H200.", "screened hybrid single point with a search for a lower electronic state in our DFT code, 3 runs (108 atoms): 39 to 91 s each on one H100.", "rev-vdW-DF2 single point in our DFT code (108 atoms): 26 s on 16 vCPUs (AMD EPYC).", "rev-vdW-DF2 relaxation with a search for a lower electronic state in our DFT code, 3 runs (108 atoms): 146 to 357 s each on 16 vCPUs (AMD EPYC 9755).", "r²SCAN+rVV10 spin–orbit single point in our DFT code (108 atoms): 15 s on one H200.", "r²SCAN+rVV10 spin–orbit single point with a search for a lower electronic state in our DFT code, 3 runs (108 atoms): 19 to 37 s each on one H100."]}